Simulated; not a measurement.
{"film": "amorphous In–Ga oxide (In:Ga = 1:5)", "defect": "one added H", "series": "Added H atoms in amorphous In–Ga oxide (In:Ga = 1:5), from site to site", "method": "Plane-wave PAW DFT in our DFT code, at the one k-point (¼, ¼, ¼) and at the film's own fixed lattice. r²SCAN found the structures, with the middle of a smooth cutoff at 330 eV in the searches and then at 540 eV. HSE06, DD-PBE0 and HISS are single points at those structures, at 510 eV. DD-PBE0 has 1/ε∞ = 0.298 of exact exchange, by the film's calculated ε∞, and HISS is a double range-separated hybrid. An even number of electrons was relaxed without spin, and then tested for a lower magnetic state in r²SCAN, but in the hybrids only at saddles with a narrow gap. \"HSE06, relaxed\" is no single point, but has each structure converged again in HSE06. At each charge DFT relaxed starting structures about the site, and for a full shell that stayed there a learned potential proposed more. The lowest form at the site was taken, which needn't be the lowest in the cell. Where hops were searched, it then settled, step by step, into any lower minimum that it reaches with its electrons kept, either over less than 0.2 eV or, if that minimum is no hop away, by a way no higher than its lowest hop. Values are for the settled form unless they say otherwise. H was searched throughout one sphere, of radius 3.5 Å about an O, so its forms lie at different places. At +1 it's a hydroxyl. At −1 it was searched as H⁻ on metal, and separately as a hydroxyl beside two electrons that metals trap within 4.2 Å of the H, and a level takes the lower of those in each method unless it says otherwise. That second search mostly began by drawing two metals together as the O between them made way. It had no learned potential, hops or settling, so how fast its form arises is unknown, and charge 0 wasn't started from it. A hop moves an O or H by over 1.5 Å to another site, or changes what an H is bonded to. It keeps any trapped electrons at every minimum and saddle on its way, and in r²SCAN has a barrier back of at least 0.15 eV. Its barrier is r²SCAN's highest saddle over the start, with no zero-point energy or correction for images. Where it has several, those within 0.1 eV of that one were tested too, and some lower ones, as where its prefactor is large. Its rate adds the waiting time over any of them that lengthens the wait by a quarter or more in some method. An untested one may still be the slowest. A rate is along that one way, and counts no time in any minimum but the start. A hop's end may fall further. A single hop may be undone, so these aren't the activation energies of diffusion. Climbing-image nudged elastic bands (NEBs) ran towards the likeliest neighbouring minima. A saddle was sought at each hump, and any that converged was relaxed down both sides, until saddles, or NEBs with no hump, joined the two ends, or a few rounds had run. The lowest hops found are given, with each sort of end in turn. Rates are from harmonic transition-state theory with quantum modes and no thermal expansion, times Skodje and Truhlar's tunnelling factor for a parabolic barrier. A prefactor is one saddle's rate divided by exp(−barrier/kT), so it includes the zero-point energy, which the barrier leaves out. Every method's rate has r²SCAN's prefactor, in which any other mode within 15 cm⁻¹ of zero counts as 15. The modes are the whole cell's, at the lower cutoff. Structures and charges are r²SCAN's. In, Ga and Zn count as bonded to O within 2.65, 2.35 and 2.5 Å, and to H within 2.45, 2.2 and 2.25. A bond to O is broken or made if it passes that by 0.15 Å on both sides. Coordinates are in Å from the O, the vacant site, the H or the middle of two H.", "film's_making": "The film is modelled by 8 cubic, periodic and stoichiometric cells of 180 atoms, with no surface and no hydrogen of their own. A learned potential cooled each from a melt, at 10 K/ps from 1,900 to 700 K, at no pressure. r²SCAN relaxed the cells to zero pressure, though a cube keeps a shear stress of about 1 GPa, and aged them: it put a vacancy (neutral, and +2) or a proton at each O, or a hydride beside each metal atom, relaxed, undid that and relaxed again, and kept any form that was over 0.04 eV lower with no O–O or metal–metal bond. A wider search can still find lower ones. A sputtered or ALD film isn't made so, and its structure may differ.", "known_errors": "At 34 sites r²SCAN's search was repeated with twice the effort and another seed. Of their 50 lowest barriers, 37 stayed within 0.05 eV. The rest moved by a median of 24%, and three several-fold, mostly as the defect began in another form. At the full cutoff and with opposite finite differences, 12 hops' r²SCAN prefactors moved by 0.08 of a decade (root mean square; 20%), but the harmonic approximation itself wasn't tested. Converged again in cells eight times as large, in r²SCAN at the lower cutoff, 61 barriers moved by 0.10 eV (root mean square; 12% of their mean), and most where the defect rearranges the film widely. Nine more had saddles whose filled level lay over r²SCAN's conduction edge or within 0.3 eV of it, and at least four of those ionised. Even with their electrons kept at the defect, the nine fell by 25% on average (17% in HSE06 at those structures), and two by over 75%. At the same structures, 31 r²SCAN barriers differed in VASP by 0.05 eV (root mean square; 6%). Against the RPA at the same structures, 36 barriers of defects with H were on average 12% lower in r²SCAN, and 7 to 8% in HSE06 and DD-PBE0, while HISS's scattered by 12%. For 24 of bare vacancies, the root mean square difference was 5% in HSE06 and DD-PBE0, 10% in r²SCAN and 14% in HISS. ", "lab_check": "We found no measurement of single hops in a film, or of H⁻'s, so only H⁺'s long-range diffusion was tested. For H⁺ in crystalline In₂O₃, HSE06's diffusivity at 450 °C was 6 times the measured one, within our bar of 30 times, but its activation energy was 44% (0.21 eV) too high, which misses our bar of 25%. In amorphous InGaZnO₄, HSE06's diffusivity (a geometric mean of eight cells) was off from four measured ones by a factor of 12 (from the logarithms' root mean square), within the bar of 30, being about 12 times too low at 100 °C and 19 times too high at 400. Its activation energy was 54% (0.44 eV) over the slope through those four, which misses the bar of 25%, and the other methods' were 46 to 68% over. The search was widened after the first comparison, in which HSE06 had a factor of 14 and 61%. The four are from one study, by way of a later paper's figure, of films rich in H whose ratio we took to be 1:1:1, and don't lie on one line: deuterium's slope up to 200 °C is 0.89 eV, and H's from 300 °C is 1.29. In crystalline ZnO, where we set no bar as measured slopes disagree, HSE06's diffusivity at 300 °C was about 85 times two measured ones, which traps may lower. Models of films' anneals and transistors' drift that were built on like calculations have missed their tests against measurements.", "cell": {"atoms": "In12 Ga60 O108", "side_Å": 13.13, "film's_density_g/cm³": 5.5}, "site": "cell 6, site 101, an O that was chosen at random, apart from its cell's others", "charges": [{"charge": "+1", "start": {"hydrogen_is": "a hydroxyl", "hydrogen": [{"nearest_O_Å": 1.017, "next_O_Å": 1.59, "between_those_O_Å": 2.6, "nearest_O's_metals": "Ga at 1.89 Å (4 O), Ga at 1.89 Å (4 O)", "Bader_charge_e": 0.65}]}, "search": "32 relaxations at neighbouring places, 65 NEBs and 73 saddles", "hops": [{"hop": "the proton moves to another O", "saddles_on_the_way": 1, "H_moves_Å": [1.88], "film's_change": {"furthest_move": "O by 0.47 Å"}, "saddle": {"its_unstable_mode_moves_most": "H", "hydrogen": [{"nearest_O_Å": 1.252, "next_O_Å": 1.29, "between_those_O_Å": 2.53, "nearest_O's_metals": "Ga at 1.88 Å (4 O), Ga at 2.17 Å (5 O), Ga at 2.17 Å (5 O)", "Bader_charge_e": 0.62}], "atoms_within_3.5_Å_of_the_moving_H_xyz": "H 0.00 0.00 0.00; O -1.21 0.31 -0.08; O 1.28 -0.12 -0.03; O -0.50 -0.55 -2.22; Ga -0.71 1.31 -1.93; Ga 1.79 1.65 0.24; O 0.45 2.39 -0.82; Ga -1.96 -1.34 -1.27; Ga -2.13 1.22 1.28; Ga 2.47 -1.34 -0.82; O -0.98 2.48 2.05; O 1.76 2.06 2.01; O -2.51 -2.36 0.24", "imaginary_wavenumber_cm⁻¹": 1259}, "end": {"hydrogen_is": "a hydroxyl", "hydrogen": [{"nearest_O_Å": 0.981, "next_O_Å": 2.21, "between_those_O_Å": 3.15, "nearest_O's_metals": "Ga at 1.91 Å (4 O), Ga at 2.27 Å (6 O), Ga at 2.27 Å (5 O)", "Bader_charge_e": 0.61}]}, "end_over_the_start_eV": {"r²SCAN": 0.66, "HSE06": 0.65, "DD-PBE0": 0.64, "HISS": 0.62, "HSE06, relaxed": 0.64}, "barrier_eV": {"r²SCAN": 1.05, "HSE06": 1.08, "DD-PBE0": 1.11, "HISS": 1.15, "HSE06, relaxed": 1.08}, "barrier's_range_across_methods": {"eV": 0.1, "percent_of_their_mean": 9}, "zero-point_change_eV": -0.12, "rates": {"100 °C": {"prefactor_THz": 1200.0, "log10_of_the_rate_per_second": {"r²SCAN": 0.8, "HSE06": 0.5, "DD-PBE0": 0.1, "HISS": -0.5, "HSE06, relaxed": 0.5}, "range_in_decades": 1.3, "H's_rate_over_D's": 6.0}, "250 °C": {"prefactor_THz": 260.0, "log10_of_the_rate_per_second": {"r²SCAN": 4.3, "HSE06": 4.0, "DD-PBE0": 3.7, "HISS": 3.3, "HSE06, relaxed": 4.0}, "range_in_decades": 1.0, "H's_rate_over_D's": 3.1}, "400 °C": {"prefactor_THz": 140.0, "log10_of_the_rate_per_second": {"r²SCAN": 6.2, "HSE06": 6.1, "DD-PBE0": 5.8, "HISS": 5.5, "HSE06, relaxed": 6.1}, "range_in_decades": 0.7, "H's_rate_over_D's": 2.3}}}, {"hop": "the proton moves to another O", "saddles_on_the_way": 1, "H_moves_Å": [2.0], "film's_change": {"furthest_move": "O by 0.86 Å", "move_over_0.5_Å": "2 O", "bonds_broken": "1 In–O", "bonds_made": "1 Ga–O"}, "saddle": {"its_unstable_mode_moves_most": "H", "hydrogen": [{"nearest_O_Å": 1.227, "next_O_Å": 1.25, "between_those_O_Å": 2.43, "nearest_O's_metals": "Ga at 1.81 Å (4 O), Ga at 1.96 Å (5 O)", "Bader_charge_e": 0.61}], "atoms_within_3.5_Å_of_the_moving_H_xyz": "H 0.00 0.00 0.00; O 0.55 0.43 -1.01; O -0.13 -0.36 1.19; Ga 2.04 0.90 -0.11; Ga 0.97 -1.83 0.91; Ga -0.10 1.29 2.04; O 0.38 -2.43 -0.74; O -2.36 -0.97 -0.33; O 2.54 -0.76 0.62; O -1.54 2.02 1.10; Ga -0.44 1.35 -2.43; Ga -2.70 0.90 0.02; O 1.64 1.85 1.43; O -1.95 1.83 -1.53; O -0.79 -0.47 -3.00; Ga -2.35 -1.08 -2.19; In 0.75 -1.84 -2.76", "imaginary_wavenumber_cm⁻¹": 994}, "end": {"hydrogen_is": "a hydroxyl", "hydrogen": [{"nearest_O_Å": 0.976, "next_O_Å": 2.25, "between_those_O_Å": 2.98, "nearest_O's_metals": "Ga at 1.83 Å (4 O), Ga at 2.02 Å (5 O)", "Bader_charge_e": 0.61}]}, "end_over_the_start_eV": {"r²SCAN": 1.0, "HSE06": 0.99, "DD-PBE0": 0.96, "HISS": 0.92}, "barrier_eV": {"r²SCAN": 1.25, "HSE06": 1.28, "DD-PBE0": 1.27, "HISS": 1.3, "HSE06, relaxed": 1.27}, "barrier's_range_across_methods": {"eV": 0.05, "percent_of_their_mean": 4}, "zero-point_change_eV": -0.09, "rates": {"100 °C": {"prefactor_THz": 140.0, "log10_of_the_rate_per_second": {"r²SCAN": -2.8, "HSE06": -3.1, "DD-PBE0": -3.0, "HISS": -3.5, "HSE06, relaxed": -3.1}, "range_in_decades": 0.7, "H's_rate_over_D's": 3.9}, "250 °C": {"prefactor_THz": 50.0, "log10_of_the_rate_per_second": {"r²SCAN": 1.6, "HSE06": 1.4, "DD-PBE0": 1.4, "HISS": 1.1, "HSE06, relaxed": 1.4}, "range_in_decades": 0.5, "H's_rate_over_D's": 2.6}, "400 °C": {"prefactor_THz": 31.0, "log10_of_the_rate_per_second": {"r²SCAN": 4.1, "HSE06": 3.9, "DD-PBE0": 4.0, "HISS": 3.7, "HSE06, relaxed": 4.0}, "range_in_decades": 0.4, "H's_rate_over_D's": 2.1}}, "notes": ["At the end, relaxing in HSE06 led to another structure, with a move of 0.6 Å, so that has no value."]}, {"hop": "the proton moves to another O", "saddles_on_the_way": 2, "H_moves_Å": [3.87], "film's_change": {"furthest_move": "O by 0.68 Å", "move_over_0.5_Å": "1 O", "bonds_made": "1 In–O and 1 Ga–O"}, "saddle": {"its_unstable_mode_moves_most": "H", "hydrogen": [{"nearest_O_Å": 1.202, "next_O_Å": 1.29, "between_those_O_Å": 2.34, "nearest_O's_metals": "Ga at 1.94 Å (5 O), Ga at 1.95 Å (5 O), In at 2.61 Å (6 O)", "Bader_charge_e": 0.61}], "atoms_within_3.5_Å_of_the_moving_H_xyz": "H 0.00 0.00 0.00; O -0.01 1.01 0.66; O -0.05 -0.38 -1.23; Ga -0.06 1.58 -1.19; Ga -1.38 1.32 2.01; O -0.27 -2.44 1.36; Ga 0.83 -1.72 -2.12; O -1.99 -0.36 2.40; O 1.62 1.91 -2.02; O 3.04 -1.14 0.43; O -1.53 2.02 -2.22; O -2.75 1.92 0.65; In 1.78 -2.81 1.05", "imaginary_wavenumber_cm⁻¹": 1219}, "end": {"hydrogen_is": "a hydroxyl", "hydrogen": [{"nearest_O_Å": 0.969, "next_O_Å": 2.74, "between_those_O_Å": 2.84, "nearest_O's_metals": "Ga at 1.92 Å (4 O), In at 2.25 Å (6 O)", "Bader_charge_e": 0.59}]}, "end_over_the_start_eV": {"r²SCAN": 0.92, "HSE06": 0.93, "DD-PBE0": 0.92, "HISS": 0.89, "HSE06, relaxed": 0.93}, "barrier_eV": {"r²SCAN": 1.38, "HSE06": 1.46, "DD-PBE0": 1.51, "HISS": 1.62, "HSE06, relaxed": 1.45}, "barrier's_range_across_methods": {"eV": 0.24, "percent_of_their_mean": 16}, "zero-point_change_eV": -0.15, "rates": {"100 °C": {"prefactor_THz": 4300.0, "log10_of_the_rate_per_second": {"r²SCAN": -3.0, "HSE06": -4.1, "DD-PBE0": -4.7, "HISS": -6.3, "HSE06, relaxed": -4.0}, "range_in_decades": 3.3, "H's_rate_over_D's": 5.5}, "250 °C": {"prefactor_THz": 910.0, "log10_of_the_rate_per_second": {"r²SCAN": 1.7, "HSE06": 0.9, "DD-PBE0": 0.5, "HISS": -0.7, "HSE06, relaxed": 1.0}, "range_in_decades": 2.3, "H's_rate_over_D's": 2.9}, "400 °C": {"prefactor_THz": 460.0, "log10_of_the_rate_per_second": {"r²SCAN": 4.3, "HSE06": 3.7, "DD-PBE0": 3.4, "HISS": 2.5, "HSE06, relaxed": 3.8}, "range_in_decades": 1.8, "H's_rate_over_D's": 2.2}}}], "notes": ["It also shifts to and from a neighbouring place, over less than 0.2 eV and with too low a barrier back to count as a hop."]}, {"charge": "−1", "start": {"hydrogen_is": "H on metal", "hydrogen": [{"nearest_O_Å": 2.426, "its_metals": "Ga at 1.57 Å (4 O)", "Bader_charge_e": -0.43}]}, "search": "22 relaxations at neighbouring places, 14 NEBs and 17 saddles", "ionising": "It can give electrons to the conduction band, as it becomes a hydroxyl. In r²SCAN the lowest such way found has its top 1.41 eV over the start. That is only an upper bound, and has no rate, since the band lies well over its true edge at this k-point.", "hops": [{"hop": "H moves among the metals", "saddles_on_the_way": 1, "H_moves_Å": [2.11], "film's_change": {"furthest_move": "O by 0.85 Å", "move_over_0.5_Å": "2 O and 1 In", "bonds_broken": "1 In–O and 1 Ga–O", "bonds_made": "1 In–O and 1 Ga–O"}, "saddle": {"its_unstable_mode_moves_most": "H", "hydrogen": [{"nearest_O_Å": 2.382, "its_metals": "Ga at 1.77 Å (4 O), Ga at 2.02 Å (4 O)", "Bader_charge_e": -0.5}], "atoms_within_3.5_Å_of_the_moving_H_xyz": "H 0.00 0.00 0.00; Ga -1.27 0.97 0.76; Ga 1.48 -1.37 0.03; O 1.28 -0.78 1.85; O 0.02 2.41 0.48; O 0.42 0.64 -2.35; Ga 0.47 2.10 -1.27; O -1.89 -0.66 1.53; O -2.17 -0.67 -1.18; Ga -0.73 -1.10 -2.26; O 0.82 -1.97 -1.60; Ga -0.45 -1.40 2.50; O 2.91 -0.46 -0.71; O -2.46 1.90 -0.44; O -1.17 1.63 2.63; Ga -3.05 -1.62 0.36", "imaginary_wavenumber_cm⁻¹": 136}, "end": {"hydrogen_is": "H on metal", "hydrogen": [{"nearest_O_Å": 2.323, "its_metals": "Ga at 1.70 Å (4 O), Ga at 1.79 Å (4 O)", "Bader_charge_e": -0.49}]}, "end_over_the_start_eV": {"r²SCAN": 0.71, "HSE06": 0.76, "DD-PBE0": 0.79, "HISS": 0.85, "HSE06, relaxed": 0.76}, "barrier_eV": {"r²SCAN": 0.91, "HSE06": 0.98, "DD-PBE0": 1.02, "HISS": 1.13, "HSE06, relaxed": 0.98}, "barrier's_range_across_methods": {"eV": 0.22, "percent_of_their_mean": 22}, "zero-point_change_eV": -0.07, "rates": {"100 °C": {"prefactor_THz": 110.0, "log10_of_the_rate_per_second": {"r²SCAN": 1.7, "HSE06": 0.8, "DD-PBE0": 0.2, "HISS": -1.2, "HSE06, relaxed": 0.8}, "range_in_decades": 3.0, "H's_rate_over_D's": 1.4}, "250 °C": {"prefactor_THz": 72.0, "log10_of_the_rate_per_second": {"r²SCAN": 5.1, "HSE06": 4.4, "DD-PBE0": 4.0, "HISS": 3.0, "HSE06, relaxed": 4.4}, "range_in_decades": 2.1, "H's_rate_over_D's": 1.2}, "400 °C": {"prefactor_THz": 59.0, "log10_of_the_rate_per_second": {"r²SCAN": 6.9, "HSE06": 6.4, "DD-PBE0": 6.1, "HISS": 5.3, "HSE06, relaxed": 6.4}, "range_in_decades": 1.6, "H's_rate_over_D's": 1.2}}}, {"hop": "from H on metal to a hydroxyl", "saddles_on_the_way": 1, "H_moves_Å": [3.83], "film's_change": {"furthest_move": "O by 1.32 Å", "move_over_0.5_Å": "1 O, 1 In and 1 Ga", "bonds_broken": "1 In–O and 2 Ga–O", "bonds_made": "1 In–O and 1 Ga–O"}, "saddle": {"its_unstable_mode_moves_most": "H", "hydrogen": [{"nearest_O_Å": 1.254, "next_O_Å": 2.55, "between_those_O_Å": 3.07, "nearest_O's_metals": "Ga at 1.98 Å (5 O), In at 2.13 Å (5 O), In at 2.17 Å (6 O)", "Bader_charge_e": 0.12}], "atoms_within_3.5_Å_of_the_moving_H_xyz": "H 0.00 0.00 0.00; O 0.10 -0.05 -1.25; Ga 0.63 0.39 1.51; Ga -1.67 0.83 -1.12; In 1.34 1.69 -1.32; O 2.09 1.29 0.66; In -0.43 -2.15 -1.31; O -0.53 2.49 -0.89; O -2.18 -0.99 -1.37; O 1.30 -1.27 2.23; O -0.78 -2.76 0.77; O -3.00 1.33 0.06; Ga -0.31 -2.25 2.51; O 0.48 1.23 3.19", "imaginary_wavenumber_cm⁻¹": 969}, "end": {"hydrogen_is": "a hydroxyl", "hydrogen": [{"nearest_O_Å": 0.972, "next_O_Å": 2.1, "between_those_O_Å": 2.99, "nearest_O's_metals": "Ga at 2.08 Å (4 O), In at 2.11 Å (6 O)", "Bader_charge_e": 0.58}], "trapped_electrons": {"of_the_highest_filled_level": "Ga with 4 O has 26% (and gains 0.68 e), Ga with 4 O has 17% (and gains 0.46 e)", "closest_of_those_metals": "Ga–Ga at 2.61 Å, against 3.32 in the perfect film"}}, "end_over_the_start_eV": {"r²SCAN": 0.42, "HSE06": 0.47, "DD-PBE0": 0.57, "HISS": 0.77, "HSE06, relaxed": 0.46}, "barrier_eV": {"r²SCAN": 1.32, "HSE06": 1.4, "DD-PBE0": 1.44, "HISS": 1.51, "HSE06, relaxed": 1.4}, "barrier's_range_across_methods": {"eV": 0.19, "percent_of_their_mean": 13}, "zero-point_change_eV": -0.05, "rates": {"100 °C": {"prefactor_THz": 160.0, "log10_of_the_rate_per_second": {"HSE06": -4.7, "DD-PBE0": -5.2, "HISS": -6.2, "HSE06, relaxed": -4.7}, "range_in_decades": 1.6, "H's_rate_over_D's": 2.7}, "250 °C": {"prefactor_THz": 88.0, "log10_of_the_rate_per_second": {"HSE06": 0.5, "DD-PBE0": 0.1, "HISS": -0.6, "HSE06, relaxed": 0.5}, "range_in_decades": 1.1, "H's_rate_over_D's": 2.0}, "400 °C": {"prefactor_THz": 68.0, "log10_of_the_rate_per_second": {"HSE06": 3.3, "DD-PBE0": 3.1, "HISS": 2.5, "HSE06, relaxed": 3.4}, "range_in_decades": 0.9, "H's_rate_over_D's": 1.7}}, "notes": ["At the saddle, in r²SCAN, the highest filled level lies over the conduction edge or within 0.3 eV of it, so in a larger cell the band may take its electrons."]}]}], "note_on_the_runs": "A run of rough relaxations has up to four, with the time of all and the steps of the longest.", "run_times": ["rough r²SCAN relaxations of a search, in our DFT code, 15 runs (181 atoms): 164 to 2,398 s each on 4 vCPUs (AMD EPYC, Intel Xeon).", "rough r²SCAN bands, with their saddles and descents, in our DFT code, 67 runs (181 atoms): 236 to 11,277 s each on 4 vCPUs (AMD EPYC, Intel Xeon).", "rough r²SCAN bands, with their saddles and descents, in our DFT code, 7 runs (181 atoms): 429 to 1,169 s each on 8 vCPUs (AMD EPYC, Intel Xeon).", "rough r²SCAN bands, with their saddles and descents, in our DFT code, 5 runs (181 atoms): 30 to 96 s each on one H100.", "r²SCAN saddle search and single point, in our DFT code, 5 runs (181 atoms): 14 to 23 s each on one H100.", "single points in HSE06, DD-PBE0, HISS, with the search for lower states, in our DFT code, 10 runs (181 atoms): 39 to 99 s each on one H100.", "HSE06 saddle search and single point, in our DFT code, 5 runs (181 atoms): 27 to 33 s each on one H100.", "r²SCAN relaxation and single point, in our DFT code, 5 runs (181 atoms): 12 to 22 s each on one H100.", "HSE06 relaxation and single point, in our DFT code, 5 runs (181 atoms): 21 to 39 s each on one H100.", "the whole cell's rough r²SCAN force constants, by finite differences, in our DFT code, 2 runs (181 atoms): 4,408 to 9,517 s each on 16 vCPUs (AMD EPYC, AMD EPYC 9755).", "the whole cell's rough r²SCAN force constants, by finite differences, in our DFT code, 5 runs (181 atoms): 189 to 231 s each on one H100.", "r²SCAN saddle search and single point, in our DFT code (181 atoms): 475 s on 8 vCPUs (AMD EPYC 9755)."]}